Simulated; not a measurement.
{"formula": "Ta6AlSn", "space_group": "Pm-3", "property": "orbital make-up of the electronic states", "method": {"name": "r²SCAN, with Löwdin's projections of the states", "program": "our DFT code", "known_error": "In our tests on 61 crystals, our DFT code and VASP agreed within 0.05 eV on a centre and 1 point on a share nine times in ten, but another choice of orbitals often changes a share by 10 to 60% of itself, and typically moves a centre by 0.1 eV, or by 0.3 for an early metal's d and 0.7 for a metal's p."}, "notes": ["Our DFT code projects the states on free atoms' orbitals, made orthogonal by Löwdin's method, and our own script averages over energy, so counts and shares are approximate.", "A shell's centre is the mean energy of the middle 80% of its filled states, over all its element's atoms, and its marks are the means around their 10% and 90% points. Its count includes its share of the bonds, so a formally empty shell has one too.", "Energies are from the Fermi level, and states are counted down to −17 eV. A shell may have gaps between its marks, so its centre is a mean and needn't be a level. Weight in a distant band can pull a mark far out, and the centre too.", "Densities of states are of both spins, and are converged to about 5%, except beside narrow peaks and in dips. Those at the Fermi level are averaged over about 0.1 eV, so beside a steep edge they take in its tail.", "The rest of the states lies in shells that aren't named, such as most elements' outer s, or in no orbital, as between the atoms. Most metals' empty p shells aren't projected on, so their neighbours' counts and shares take in part of that weight.", "These states are calculated without spin–orbit coupling, which would split Sn 5p and Ta 5d.", "The remaining notes are on the crystal's structure and ground state.", "r²SCAN puts grey tin, the reference for Sn, about 0.1 eV per atom too far below white tin, the metal (against the real difference in Mehl et al., arXiv:2010.07168). So a metal's formation energy can be about 0.1 eV too high for each Sn atom, as our fit to measured intermetallics also finds, with a wide scatter. That changes its energy above the hull only where elemental Sn is a competing phase."], "structure": {"cell": {"a": 5.241}, "sites": [["Ta", "6f", 0.2464, 0, 0.5], ["Al", "1a", 0, 0, 0], ["Sn", "1b", 0.5, 0.5, 0.5]], "relaxed_in": "r²SCAN", "starting_structure": "a guess, made by putting other elements into a known structure and scaling its cell"}, "values": {"filled_shells": {"Ta 5d": {"electrons_per_atom": 4.1, "centre_eV": -1.93, "lower_mark_eV": -4.5, "upper_mark_eV": -0.3}, "Al 3p": {"electrons_per_atom": 2.4, "centre_eV": -2.74, "lower_mark_eV": -5.4, "upper_mark_eV": -0.7}, "Sn 5s": {"electrons_per_atom": 1.2, "centre_eV": -8.75, "lower_mark_eV": -9.7, "upper_mark_eV": -4.7}, "Sn 5p": {"electrons_per_atom": 3.0, "centre_eV": -3.65, "lower_mark_eV": -5.8, "upper_mark_eV": -1.1}}, "states_at_the_fermi_level_per_eV_per_atom": 1.44, "mean_states_per_eV_per_atom_in_ranges_from_the_fermi_level": {"−1.5 to 0 eV": 0.94, "−0.3 to 0 eV": 1.22, "0 to 0.3 eV": 1.05, "0 to 1.5 eV": 0.47}, "shares_at_the_fermi_level_percent": {"Ta 5d": 83, "Al 3p": 4, "Sn 5p": 3, "the rest": 10}, "states_at_the_fermi_level_per_eV_per_atom_of_its_element": {"Ta 5d": 1.58, "Al 3p": 0.47, "Sn 5s": 0.04, "Sn 5p": 0.3}}, "ground_state": {"method": "r²SCAN", "program": "our DFT code", "energy_above_hull_meV_per_atom": 61, "magnetic_order": "none"}, "notes_on_the_results": {"notes": ["Within 1.5 eV of the Fermi level the density of states, per eV and atom and averaged over about 0.1 eV, is highest (1.48) at +0.05 eV. It stays above half of that from −0.78 to +0.23 eV. Within 1.5 eV of the Fermi level it is lowest (0.20) at +0.60 eV."]}, "run_times": {"this_property": ["Our DFT code, r²SCAN single point with density of states (8 atoms, 7×7×7 k-mesh, 13×13×13 k-mesh for the density of states): 25 s on 4 vCPUs (AMD EPYC)."]}}